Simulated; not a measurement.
{"material": "amorphous Ga₇Te₇₈Se₁₅", "family": "infrared chalcogenide glasses", "design": {"base": "Te", "second": "Ga", "second_percent": 7, "third": "Se", "third_percent": 15, "fourth": null, "fourth_percent": 0}, "nominal_atomic_percent": {"Ga": 7.0, "Se": 15.0, "Te": 78.0}, "method": "One cell of this glass. A learned potential (a NEP) made a melt of about 100 atoms at 1400 K. The DFT code then cooled it on r²SCAN+rVV10's own forces, from 1200 to 300 K at 14 K/ps under 0.3 GPa, at Γ, with large-core PAW datasets, a cutoff of 300 eV, a smearing of 0.15 eV, steps of 10 fs and a loose convergence of the electrons. It then relaxed the atoms and the volume at 0 K, with its usual datasets. One cell's values scatter about the glass's. The load was chosen to bring six trial glasses near their measured densities when a learned potential cooled them. So fast a quench leaves more disorder than a real glass has, and the composition may really crystallise or unmix. The DFT code calculated the cells in r²SCAN+rVV10 at Γ, without spin. A cell counts as relaxed if no force is over 0.15 eV/Å. A learned potential proposes how the ions follow a strain or a field, and directions in which it slides are pinned. That can leave one cell's modulus a fifth too high. The moduli are Voigt's averages, an upper bound. Neighbours are counted within 0.4 Å of the sum of their covalent radii but not across four-membered rings, and their means are over the atoms. The mean bond length averages each kind of bond's median. The formation energy is from the elements' crystals, in the same build and at the same cutoff but on their own k-meshes, with no correction. The electrons' responses are plain r²SCAN's. ε∞ and the Born charges are by perturbation theory, on a shifted 2×2×2 mesh. The spectrum is the DFT code's, of independent electrons on a 2×2×2 mesh, with the empty bands raised by HSE06's shift. Tauc's line is fitted where α is 100,000 to 400,000 per cm. The index is at 1550 nm, from that spectrum alone. The index leaves out the defects' absorption, below the Tauc gap or under 0.25 eV in r²SCAN. From that cut up to the foot of the range of Tauc's fit, or to 0.2 eV above the cut if that is higher, ε₂ is capped by a curve of Tauc's form, (1 − cut/E)², which is scaled to meet the spectrum there, so that ε₂ falls to zero with no step. That shape is a choice. The cut, and the share of ε₂ that the cap keeps, are the whole glass's. A nearly gapless cell's index can be a fifth from the others'. The gap between a cell's HSE06 levels is left out where its gap at Γ in r²SCAN+rVV10 is under 0.25 eV, as such a cell may have a lower state with spin.", "check_against_measurements": "None of these values has been checked against measurements.", "atoms_in_the_cell": {"Ga": 6, "Se": 15, "Te": 77}, "density_g_per_cm3": 5.465, "youngs_modulus_gpa": null, "mean_coordination": 2.265, "mean_bond_length_angstrom": 2.707, "formation_energy_ev_per_atom": 0.028, "refractive_index": 4.312, "tauc_gap_ev": 0.616, "bulk_modulus_gpa": null, "shear_modulus_gpa": null, "hse06_gap_between_levels_at_gamma_ev": null, "failures": ["It gave no response to a field. Its gap in r²SCAN is under 0.25 eV, at Γ or on a 2×2×2 mesh, which is too narrow for a response to a field."], "structure_relaxed_by_dft": {"cubic_cell_side_angstrom": 15.143, "positions_angstrom": {"Ga": [[2.077, 0.098, 10.811], [7.196, 8.183, 6.634], [3.972, 3.207, 0.905], [9.695, 7.629, 4.392], [10.165, 9.346, 8.351], [5.039, 12.807, 10.12]], "Se": [[2.458, 4.542, 14.726], [13.966, 7.273, 8.317], [4.015, 3.771, 3.22], [11.24, 8.458, 10.296], [11.463, 11.303, 7.658], [15.047, 9.928, 2.733], [8.927, 13.866, 13.72], [4.273, 14.615, 11.565], [1.514, 1.984, 12.227], [6.866, 7.043, 12.138], [1.567, 10.425, 14.387], [6.888, 12.163, 11.54], [2.362, 0.312, 8.42], [7.767, 8.969, 4.453], [11.012, 7.9, 6.523]], "Te": [[14.127, 8.321, 12.412], [12.67, 0.716, 13.502], [10.859, 6.838, 13.644], [0.0, 12.181, 7.1], [0.52, 8.458, 4.733], [5.336, 11.5, 3.942], [8.84, 0.783, 11.005], [13.985, 5.663, 6.269], [5.375, 0.977, 8.651], [11.623, 12.56, 11.424], [10.124, 10.259, 11.681], [3.072, 11.192, 9.502], [14.775, 14.101, 14.058], [14.243, 2.276, 11.428], [3.696, 11.403, 1.761], [5.038, 7.698, 0.568], [9.031, 2.713, 8.956], [1.116, 3.179, 5.306], [7.645, 9.726, 8.651], [2.423, 0.672, 4.979], [8.363, 5.823, 7.132], [10.369, 10.955, 2.171], [2.758, 12.188, 12.933], [9.49, 5.031, 4.69], [14.851, 5.564, 1.48], [8.211, 14.268, 4.025], [10.893, 14.218, 0.409], [9.635, 13.628, 9.703], [9.187, 4.928, 12.032], [4.857, 5.041, 6.834], [6.448, 13.637, 8.089], [6.773, 14.691, 14.866], [1.735, 0.294, 2.357], [14.343, 3.056, 0.368], [11.462, 13.258, 4.417], [13.873, 5.228, 12.149], [8.707, 1.201, 6.17], [7.307, 2.153, 2.195], [1.038, 7.622, 9.432], [10.165, 2.189, 2.317], [15.111, 15.017, 7.377], [5.946, 2.054, 6.163], [12.154, 11.578, 0.117], [12.429, 9.909, 5.65], [4.984, 8.85, 11.679], [2.202, 6.567, 3.619], [4.497, 7.906, 6.625], [7.609, 6.965, 1.158], [0.377, 13.256, 11.438], [4.357, 3.917, 10.878], [5.897, 1.681, 13.195], [5.669, 10.939, 13.406], [2.413, 4.023, 7.578], [13.077, 8.468, 14.991], [1.332, 5.331, 11.011], [13.385, 3.308, 7.669], [6.382, 3.839, 14.994], [12.497, 14.835, 8.538], [1.239, 12.14, 2.787], [8.894, 8.626, 14.423], [5.451, 14.256, 4.276], [6.485, 4.545, 3.538], [1.711, 8.241, 13.036], [11.79, 0.499, 5.987], [5.898, 5.982, 9.9], [11.467, 4.035, 9.569], [13.313, 2.016, 2.739], [2.639, 11.709, 6.783], [12.75, 5.427, 3.244], [9.91, 2.866, 13.715], [4.424, 5.719, 13.558], [13.554, 14.455, 2.009], [3.709, 0.655, 0.415], [11.62, 8.443, 2.792], [4.742, 7.75, 3.805], [9.355, 12.347, 5.989], [10.588, 4.546, 0.754]]}}, "notes_on_the_results": {"why_null": "Values of hse06_gap_between_levels_at_gamma_ev that aren't known to be sound are left out. Values of youngs_modulus_gpa, bulk_modulus_gpa and shear_modulus_gpa that aren't known to be sound are left out."}, "run_times": ["melt and quench on a learned NEP in LAMMPS, and an anneal on PET-MAD-S 1.6, of which only 4 hot melts are used here, 6 runs (97 to 102 atoms): 1,160 to 1,408 s each on 4 vCPUs (AMD EPYC).", "r²SCAN+rVV10 dynamics in the DFT code, for one of a quench's four stages, 16 runs (97 to 102 atoms): 196 to 362 s each on one H100.", "r²SCAN+rVV10 relaxation, 4 runs (97 to 102 atoms): 290 to 588 s each on 8 vCPUs (Intel Xeon).", "r²SCAN optical spectrum and HSE06 levels in the DFT code, 4 runs (97 to 102 atoms): 116 to 387 s each on 16 vCPUs (AMD EPYC, Intel Xeon).", "r²SCAN+rVV10 elastic constants in the DFT code, with the ions' moves proposed by the learned potential PET-MAD-S 1.6, 4 runs (97 to 102 atoms): 462 to 676 s each on 16 vCPUs (Intel Xeon).", "r²SCAN response to a field in the DFT code (102 atoms): 42 s on one H100.", "r²SCAN+rVV10 force constants in the DFT code, along moves proposed by the learned potential PET-MAD-S 1.6 (102 atoms): 164 s on 16 vCPUs (AMD EPYC)."]}